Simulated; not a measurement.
{"formula": "RbAuPo", "space_group": "Pmma", "property": "spin–orbit splittings at the band edges", "method": {"name": "r²SCAN with spin–orbit coupling", "program": "dft", "known_error": "In our tests on 11 semiconductors with no atom heavier than tellurium, r²SCAN's split-off energies were typically 5% under the measured ones (in Carrier and Wei, arXiv:cond-mat/0403409), while its gaps are usually too narrow, and its spin splittings have had only one test against measurement (Sakano et al., arXiv:1205.3005)."}, "notes": ["The bands, and so the gap, were made self-consistent with spin–orbit coupling, with no atom moved.", "The crystal has an inversion, which with time reversal keeps every level twofold, so no band's spins are split.", "Coordinates of k are in the reciprocal axes of the conventional cell.", "The remaining notes are on the crystal's structure and ground state.", "Nearly all the compounds of Po from which the hull is built are copies of like elements' compounds, so a missing competing phase is likelier than usual.", "The ground state's two gaps alone don't show whether spin–orbit coupling has inverted the bands.", "Without spin–orbit coupling, the gap in r²SCAN+rVV10 of a compound of Pb, Bi or Po can be far wider than the real one, as it is in PbTe and Bi₂Te₃.", "With spin–orbit coupling a gap in r²SCAN+rVV10 is usually too narrow, unless the bands are inverted, so it needn't be nearer the real one than the gap without."], "caution": "Some of these results are doubtful; see the notes after them.", "values": {"r²SCAN_gap_without_the_coupling_eV": 1.02, "r²SCAN_gap_with_the_coupling_eV": 0.71, "valence_top_at": "zone-boundary point k = (0, 0, 0.5)", "conduction_bottom_at": "near k = (0, 0, 0.11)", "valence_spin_splitting_meV": 0, "valence_spin_splitting_coefficient_α_eV_Å": 0, "conduction_spin_splitting_meV": 0, "conduction_spin_splitting_coefficient_α_eV_Å": 0}, "structure": {"cell": {"a": 5.766, "b": 5.204, "c": 7.409}, "sites": [["Rb", "2e", 0.25, 0, 0.2744], ["Au", "2b", 0, 0.5, 0], ["Po", "2f", 0.25, 0.5, 0.688]], "relaxed_in": "r²SCAN+rVV10", "starting_structure": "a calculated one, made by putting other elements into a structure from the Materials Project or the Crystallography Open Database, with its cell estimated from like compounds, by learned potentials and a fit to DFT's volumes"}, "ground_state": {"method": "r²SCAN+rVV10", "program": "dft", "energy_above_hull_meV_per_atom": 0, "magnetic_order": "none"}, "notes_on_the_results": {"notes": ["In so narrow a gap the coupling may have inverted the bands, which this calculation doesn't check.", "Without the coupling, neither edge is a threefold level that lies clear of the other bands, so no split-off energy is given."]}, "run_times": {"this_property": ["r²SCAN single point, 2 runs (6 atoms): 14 s (54 k-points) and 24 s (180 k-points) on 4 vCPUs (Intel Xeon).", "r²SCAN single point with band energies, 4 runs (6 atoms, 54 k-points): from 11 s (bands at 7 k-points) to 29 s (bands at 72 k-points) on 4 vCPUs (Intel Xeon), summing to 76 s.", "r²SCAN+SOC single point with band energies (6 atoms, 54 k-points, with a search for the band edges over many further k-points): 3.5 min on 16 vCPUs (Intel Xeon).", "Together these used 64 vCPU-minutes."]}}